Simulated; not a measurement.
{"formula": "Y2ScPd5Al2", "space_group": "P4/mbm", "property": "optical response and colour of a metal", "method": {"name": "r²SCAN", "program": "dft", "known_error": "In our tests on 21 metals, its reflectance near 633 nm missed the measured one by 4 percentage points in the median, but by 19 to 28 in copper, TiN and AuAl₂, and in an earlier test by 38 in VN."}, "notes": ["The spectrum is that of independent particles, without local fields or spin–orbit coupling. The free electrons' damping isn't calculated, but taken as 0.1 eV. The transitions between bands are smeared by 0.1 eV, and their lifetimes, which would smooth peaks and dips, are left out.", "A reflectance is a flat surface's at normal incidence, and the colour is that of its mirror reflection in daylight. They and ε are means over polarisations. The film is free-standing and has that mean ε, and the sunlight is AM1.5G. The sphere is far smaller than the wavelength, and a value for a range is a mean over photon energy. The dip is the lowest clear local minimum from 390 to 750 nm, and its place is only rough.", "The lowest plasmon is taken as the first energy at which ε₁ rises through zero with an ε₂ under 2, or under 5 if that zero is sharp. The strongest peak of energy loss can lie far higher. Over 8 eV ε₁ often grazes zero, so the plasmon can be many eV wide, and another zero could have counted. Its energy hasn't been tested against measurement."], "values": {"unscreened_plasma_energy_of_free_electrons_eV": 4.42, "least_unscreened_plasma_energy_over_polarisations_eV": 3.81, "polarisation_of_plasmon_and_onset": "along c", "lowest_plasmon_eV": 12.0, "interband_onset_eV": null, "reflectance_percent": {"450 nm": 31, "550 nm": 48, "633 nm": 57, "650 nm": 59}, "permittivity_at_633_nm": {"ε1": -5.2, "ε2": 8.7}, "dip_in_reflectance": {"wavelength_nm": 430, "reflectance_percent": 30}, "interband_ε2": {"0.5 eV": 77, "0.75 eV": 31, "1 eV": 27, "1.25 eV": 16, "1.5 eV": 11, "2 eV": 8.1, "3 eV": 7.2, "5 eV": 8.0}, "plasmonic_quality_−ε1/ε2_at_633_nm": 0.6, "colour_CIELAB": {"L*": 74, "a*": 4, "b*": 20, "C*": 20}, "sunlight_absorbed_by_an_opaque_piece_percent": 39, "daylight_through_a_10_nm_film_percent": 50, "width_of_hyperbolic_range_eV": 0.0, "absorption_of_a_small_sphere_in_water_um2_per_um3": {"400 to 700 nm": 28, "700 to 1350 nm": 6.6}, "mean_interband_ε2_from_800_to_2500_nm": 27}, "structure": {"cell": {"a": 10.055, "c": 3.609}, "sites": [["Y", "4g", 0.1761, 0.6761, 0], ["Sc", "2a", 0, 0, 0], ["Pd", "2c", 0, 0.5, 0.5], ["Pd", "8j", 0.0644, 0.2104, 0.5], ["Al", "4g", 0.3781, 0.8781, 0]], "relaxed_in": "r²SCAN", "starting_structure": "a calculated one from the Alexandria database"}, "ground_state": {"method": "r²SCAN", "program": "dft", "energy_above_hull_meV_per_atom": 87, "magnetic_order": "none"}, "notes_on_the_results": {"notes": ["The free electrons' plasma energy is 4.42 eV (3.8 across c and 5.5 along c). The plasmon is given for light polarised along c, where the crystal conducts best. That polarisation's ε₁ first rises through zero at 2.70 eV, but with an ε₂ of 4.5 that is too damped to count as a plasmon. With such a loss a zero counts only if its width is under a fifth of its energy, and this one's width is 0.99 eV. The lowest zero that is sharp, or has little loss, is the plasmon at 12.00 eV.", "Up to 8 eV, the mean ε₂ of the transitions between bands has a local peak of 10 at 4.6 eV. For light polarised along c, the ε₂ of the transitions between bands is already over 1 at 0.3 eV, the lowest energy that is looked at, so no onset is given. A clear window, in which it stays under 1 just above the plasmon, is looked for only where the plasmon lies under 5 eV.", "At 633 nm, by axis, ε is −3.6 + 9.7i across c and −8.5 + 6.5i along c. Depending on the polarisation, it reflects 51% across c and 69% along c, a contrast of 18 points.", "Between 0.5 and 5 eV, a small sphere of it in water absorbs with its most prominent peak at 2.37 eV, where its cross-section for each volume is 38 μm² per μm³ and ε is −3.5 + 4.6i for the polarisation that absorbs most. By 5 eV that cross-section has risen further, to 59. The sphere's plasmon needs ε₁ near −3.5 and a small ε₂.", "From 2.38 eV to 2.69 eV, ε₁ is negative for one polarisation and positive for another, and that is the widest of several such stretches. But to count as hyperbolic it has to be larger in size than ε₂ in both, and no such range is 0.05 eV wide. Within that stretch it comes nearest at 2.58 eV, where ε is 2.0 + 7.0i across c and −1.3 + 4.3i along c."]}, "run_times": {"this_property": ["r²SCAN single point with independent-particle optics (20 atoms, 162 k-points, 321 bands, k·p interpolation between the k-points): 9.8 min on 4 vCPUs (Intel Xeon)."]}}